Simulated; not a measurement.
{"material": "amorphous SiO₂/largely crystalline HfO₂ with an oxide layer of 75% Lu and 25% Ti", "family": "dipole layers between amorphous silica and largely crystalline hafnia", "design": {"dopant": "Lu", "codopant": "Ti", "share": 25}, "added_cations_1e14_per_cm2": {"Lu": 5.44, "Ti": 1.81}, "method": "Learned potentials made this structure. NEP89 quenched the two films, and PET-MAD relaxed them, and then, with every mass set to 25 u, melted the middle of the stack at 5000 K, held it at 3200 K for 4.5 ps, cooled it to 1400 K in 9 ps and then to 100 K, and relaxed it. r²SCAN at 500 eV (PAW, Γ point, dipole correction) then relaxed it for up to 12 steps, towards 0.12 eV/Å. Atoms tagged 0 stayed where the potentials put them, and those tagged 2 moved as one body. The undoped stacks' and crystalline oxides' values were calculated beforehand in the DFT code, with the same PAW files. A threshold shift is the vacuum step of a blank, which is the same stack with a layer of HfO₂, less this stack's.", "check_against_measurements": "This method missed its check: for six elements, differences between mean shifts were 0.32 V off, where 0.25 was allowed and predicting no change gives 0.44. That supports a large change's direction, and not its size. The other quantities are unchecked. No measured shift was compared for Lu. Measured with Ti alone, in other stacks: about +0.25 V for 1 nm of its oxide (Maeng et al., Applied Physics Letters 96, 082905, 2010).", "limits": "There is no silicon channel, gate metal or fixed charge, and the layer was put at the interface by hand. The potentials have no explicit long-range electrostatics. PET-MAD's energies favour large dipoles more than r²SCAN's do, so it probably exaggerates differences between layers. The slab's free faces can set its gap. The melt's height is fixed by an assumed volume for each oxide, which the added thickness mostly repeats.", "note": "This is one small glass. Its step scatters from glass to glass by 0.6 to 1.2 V, depending on the layer, so only the mean of many is a prediction. A state's shares are as the DFT code divides it among the atoms, and another division would give other shares.", "zero_of_the_shifts": "The blank only adds HfO₂ to HfO₂, which should shift nothing, yet its vacuum step lies 0.26 ± 0.05 V from that of the stack with no layer, for an unknown cause. So the zero of these shifts is unsure by about that much, and those from the blank were mostly more negative than the measured ones. This layer's mean shift is negative from the blank and positive from the stack with no layer, so the calculation doesn't show which way it moves a threshold.", "threshold_shift_of_all_cells_V": {"mean": -0.221, "standard_error": 0.071, "cells": 128, "mean_from_the_stack_with_no_layer": 0.044}, "r2SCAN": {"vacuum_step_hafnia_less_silica_eV": -1.097, "slab_gap_eV": 3.191, "highest_filled_state_shares": {"O": 0.95, "Si": 0.0, "Hf": 0.05, "Lu": 0.0, "Ti": 0.0}, "lowest_empty_state_shares": {"O": 0.21, "Si": 0.0, "Hf": 0.03, "Lu": 0.01, "Ti": 0.75}, "threshold_shift_V": -0.543, "largest_force_left_eV_per_angstrom": 0.106, "dopants": {"Lu": {"effective_coordination_number": 5.22, "oxygen_bond_angstrom": 2.207, "share_of_its_oxygens_on_Si": 0.38, "share_of_its_oxygens_on_Hf": 0.54}, "Ti": {"effective_coordination_number": 4.68, "oxygen_bond_angstrom": 1.899, "share_of_its_oxygens_on_Si": 0.09, "share_of_its_oxygens_on_Hf": 0.64}}, "Si_O_Si_bridges": 42, "oxygens_on_one_Si": 12, "O_O_bonds": 0}, "HSE06_on_that_structure": {"vacuum_step_hafnia_less_silica_eV": -1.181, "slab_gap_eV": 4.484}, "structure_from_the_learned_potentials": {"cell_angstrom": [10.5, 10.5, 29.0], "elements": "O O Si O Si O Si O O O O Si O Si O O Si O O O O O O Si O O O O Si O O O Si Si Si O O Si O O Si O Si O O Si Si O O Si O Si Si O Si Si O O O O O O O O O O O Si O O Si Si O O Hf Hf O O O Hf Hf O O O O Hf Hf O Hf O Hf Hf O O O O O O O Hf Hf O O O O O O O O O Hf Hf O O O Hf Hf O O Hf O Hf O O O O Hf O Hf Hf O Hf Hf O O O O O Hf O Hf O O O O O O O Lu Lu O Ti Lu O O Lu O Lu O O Lu Ti O O O", "tags": "000011001110110101010000001100001000010110110011101011110100011001001010111221221112122122212111212211112111122112121222212221112221122212121221111111111111111111111", "positions_angstrom": [[2.664, 7.051, 7.477], [5.564, 3.476, 7.949], [6.219, 0.589, 6.979], [2.446, 10.055, 8.889], [5.475, 3.773, 11.374], [6.17, 0.327, 10.326], [6.163, 3.412, 6.448], [1.375, 8.033, 5.444], [10.295, 8.351, 11.953], [6.929, 6.676, 10.019], [0.817, 5.878, 11.487], [8.824, 4.387, 7.266], [5.536, 5.42, 11.616], [9.06, 1.937, 12.234], [7.292, 1.156, 8.091], [4.781, 8.216, 17.838], [5.41, 6.345, 5.955], [4.205, 6.96, 9.874], [6.736, 7.254, 5.645], [10.386, 10.07, 10.009], [0.376, 8.959, 7.696], [8.032, 5.595, 7.946], [9.531, 3.603, 8.506], [0.558, 3.048, 8.528], [3.46, 4.846, 8.527], [6.916, 9.828, 6.244], [8.523, 1.61, 10.687], [10.301, 2.963, 12.479], [0.179, 8.973, 6.098], [4.008, 6.889, 5.261], [3.392, 2.081, 8.549], [5.607, 4.732, 5.631], [10.325, 5.804, 16.33], [7.649, 8.38, 6.436], [3.836, 6.4, 8.404], [9.908, 4.815, 6.126], [5.872, 1.86, 5.982], [9.549, 9.682, 11.346], [5.21, 6.528, 7.553], [1.377, 7.944, 9.929], [8.696, 8.49, 16.198], [7.77, 8.082, 8.046], [5.55, 6.854, 10.791], [9.492, 6.93, 9.815], [9.162, 8.438, 5.798], [3.307, 0.58, 7.926], [8.117, 6.828, 8.982], [9.668, 0.36, 12.508], [9.705, 1.382, 15.131], [0.934, 4.253, 6.02], [2.413, 3.949, 13.611], [4.21, 3.451, 8.812], [7.136, 1.542, 9.777], [7.898, 2.39, 13.314], [1.036, 9.3, 9.114], [6.438, 9.724, 11.526], [0.987, 2.714, 5.398], [4.113, 3.537, 10.493], [1.383, 4.032, 7.55], [1.86, 5.415, 5.387], [4.829, 0.07, 7.675], [1.151, 2.957, 9.973], [7.991, 9.313, 11.225], [2.594, 0.757, 6.471], [7.766, 3.491, 6.467], [9.414, 7.099, 16.666], [0.278, 0.039, 5.591], [2.464, 6.873, 5.857], [5.612, 8.304, 11.544], [0.528, 1.597, 7.78], [0.255, 7.188, 10.835], [1.073, 1.298, 6.25], [10.221, 4.968, 17.822], [2.103, 1.963, 19.071], [8.841, 5.016, 19.566], [2.544, 8.508, 23.319], [1.073, 8.511, 21.925], [6.88, 0.612, 15.778], [9.044, 8.519, 21.718], [2.545, 1.506, 23.318], [1.224, 6.495, 18.672], [10.118, 0.02, 20.032], [7.523, 6.014, 18.556], [1.398, 10.259, 23.739], [6.985, 5.891, 15.645], [2.544, 5.004, 23.316], [10.461, 3.257, 22.203], [2.618, 10.121, 19.74], [7.798, 5.009, 23.303], [3.842, 6.756, 23.688], [5.207, 6.758, 22.213], [3.862, 1.285, 19.655], [3.841, 10.257, 23.694], [7.61, 3.318, 19.336], [7.189, 8.502, 16.9], [1.979, 0.662, 16.714], [9.044, 1.508, 21.721], [2.646, 6.77, 19.991], [1.076, 5.006, 21.92], [5.205, 10.258, 22.215], [4.027, 5.087, 19.664], [7.516, 0.811, 18.273], [1.348, 6.375, 16.477], [8.077, 2.957, 16.671], [3.79, 8.512, 21.733], [5.858, 3.298, 15.625], [10.24, 6.553, 19.97], [4.763, 3.187, 20.05], [2.059, 8.308, 18.03], [6.32, 8.509, 21.919], [5.208, 3.257, 22.212], [1.036, 3.181, 18.052], [10.168, 3.295, 19.964], [6.322, 1.506, 21.926], [8.824, 8.696, 14.633], [10.463, 6.758, 22.201], [3.757, 8.468, 19.646], [9.095, 6.761, 23.671], [6.652, 10.256, 23.737], [7.797, 8.509, 23.304], [9.048, 5.01, 21.718], [6.132, 6.529, 17.225], [1.397, 3.258, 23.739], [9.093, 10.261, 23.681], [3.794, 1.505, 21.732], [1.978, 8.982, 14.988], [3.111, 7.944, 16.271], [6.118, 0.017, 12.893], [7.799, 1.507, 23.309], [10.459, 10.261, 22.206], [3.842, 3.254, 23.688], [5.85, 10.095, 17.267], [8.906, 1.579, 19.629], [6.322, 5.009, 21.918], [6.653, 3.262, 23.734], [1.4, 6.755, 23.734], [5.11, 6.733, 20.075], [9.092, 3.26, 23.674], [5.933, 1.588, 14.092], [3.794, 5.004, 21.732], [6.294, 2.983, 17.755], [1.076, 1.509, 21.924], [6.654, 6.76, 23.732], [5.122, 10.131, 19.943], [4.136, 6.283, 15.931], [4.955, 1.429, 17.868], [4.082, 1.679, 14.794], [1.596, 0.945, 14.017], [0.961, 10.341, 18.402], [3.744, 4.102, 15.254], [9.592, 9.762, 16.811], [2.837, 0.342, 15.232], [0.78, 2.887, 14.506], [1.918, 3.442, 16.29], [6.523, 2.995, 10.34], [0.037, 9.934, 14.423], [2.239, 4.712, 18.74], [7.782, 4.156, 14.916], [9.9, 4.79, 15.163], [4.341, 9.67, 15.912], [1.614, 4.025, 11.626], [8.656, 1.157, 16.55], [5.197, 4.724, 17.931], [10.063, 1.672, 17.894], [5.413, 3.151, 12.845]]}, "structure_after_r2SCAN": {"cell_angstrom": [10.5, 10.5, 29.0], "elements": "O O Si O Si O Si O O O O Si O Si O O Si O O O O O O Si O O O O Si O O O Si Si Si O O Si O O Si O Si O O Si Si O O Si O Si Si O Si Si O O O O O O O O O O O Si O O Si Si O O Hf Hf O O O Hf Hf O O O O Hf Hf O Hf O Hf Hf O O O O O O O Hf Hf O O O O O O O O O Hf Hf O O O Hf Hf O O Hf O Hf O O O O Hf O Hf Hf O Hf Hf O O O O O Hf O Hf O O O O O O O Lu Lu O Ti Lu O O Lu O Lu O O Lu Ti O O O", "tags": "000011001110110101010000001100001000010110110011101011110100011001001010111221221112122122212111212211112111122112121222212221112221122212121221111111111111111111111", "positions_angstrom": [[2.664, 7.051, 7.477], [5.564, 3.476, 7.949], [6.219, 0.589, 6.979], [2.446, 10.055, 8.889], [5.52, 3.64, 11.407], [6.27, 0.177, 10.282], [6.163, 3.412, 6.448], [1.375, 8.033, 5.444], [10.43, 8.232, 11.897], [6.945, 6.571, 9.997], [0.901, 5.776, 11.434], [8.824, 4.387, 7.266], [5.571, 5.293, 11.615], [9.249, 1.716, 12.12], [7.292, 1.156, 8.091], [5.265, 7.651, 17.549], [5.41, 6.345, 5.955], [4.22, 6.884, 9.894], [6.736, 7.254, 5.645], [10.448, 9.975, 9.976], [0.376, 8.959, 7.696], [8.032, 5.595, 7.946], [9.531, 3.603, 8.506], [0.558, 3.048, 8.528], [3.46, 4.846, 8.527], [6.916, 9.828, 6.244], [8.621, 1.488, 10.6], [10.528, 2.664, 12.403], [0.179, 8.973, 6.098], [4.008, 6.889, 5.261], [3.392, 2.081, 8.549], [5.607, 4.732, 5.631], [10.841, 5.228, 16.086], [7.649, 8.38, 6.436], [3.836, 6.4, 8.404], [9.908, 4.815, 6.126], [5.872, 1.86, 5.982], [9.603, 9.506, 11.256], [5.21, 6.528, 7.553], [1.444, 7.843, 9.846], [9.203, 7.916, 16.021], [7.77, 8.082, 8.046], [5.577, 6.719, 10.789], [9.53, 6.883, 9.782], [9.162, 8.438, 5.798], [3.307, 0.58, 7.926], [8.13, 6.817, 8.976], [9.724, 0.132, 12.424], [10.148, 0.814, 14.883], [0.934, 4.253, 6.02], [2.704, 3.549, 13.396], [4.21, 3.451, 8.812], [7.19, 1.441, 9.768], [8.089, 2.157, 13.189], [1.09, 9.231, 9.087], [6.559, 9.526, 11.422], [0.987, 2.714, 5.398], [4.146, 3.487, 10.5], [1.383, 4.032, 7.55], [1.86, 5.415, 5.387], [4.829, 0.07, 7.675], [1.179, 2.89, 9.944], [8.082, 9.063, 11.05], [2.594, 0.757, 6.471], [7.766, 3.491, 6.467], [9.958, 6.534, 16.469], [0.278, 0.039, 5.591], [2.464, 6.873, 5.857], [5.661, 8.168, 11.52], [0.528, 1.597, 7.78], [0.339, 7.067, 10.754], [1.073, 1.298, 6.25], [10.724, 4.368, 17.559], [2.623, 1.292, 18.699], [9.376, 4.382, 19.3], [3.081, 7.858, 23.03], [1.611, 7.861, 21.636], [7.298, 0.115, 15.542], [9.582, 7.87, 21.429], [3.083, 0.856, 23.029], [1.735, 5.889, 18.396], [10.641, -0.616, 19.732], [8.06, 5.397, 18.325], [1.936, 9.61, 23.45], [7.461, 5.441, 15.477], [3.082, 4.354, 23.027], [10.999, 2.608, 21.914], [3.119, 9.497, 19.445], [8.336, 4.36, 23.014], [4.38, 6.107, 23.399], [5.745, 6.109, 21.924], [4.357, 0.65, 19.38], [4.379, 9.608, 23.405], [8.136, 2.699, 19.138], [7.707, 7.952, 16.734], [2.305, 0.085, 16.286], [9.582, 0.859, 21.432], [3.165, 6.156, 19.7], [1.614, 4.357, 21.631], [5.743, 9.609, 21.926], [4.518, 4.468, 19.39], [7.992, 0.219, 18.031], [1.87, 5.763, 16.202], [8.54, 2.407, 16.483], [4.328, 7.863, 21.444], [6.297, 2.814, 15.513], [10.783, 5.909, 19.718], [5.306, 2.55, 19.738], [2.551, 7.707, 17.737], [6.857, 7.86, 21.63], [5.746, 2.608, 21.923], [1.529, 2.572, 17.788], [10.715, 2.654, 19.693], [6.86, 0.857, 21.637], [9.264, 8.1, 14.447], [11.001, 6.109, 21.912], [4.26, 7.856, 19.36], [9.632, 6.112, 23.382], [7.189, 9.607, 23.448], [8.334, 7.86, 23.015], [9.585, 4.361, 21.429], [6.624, 6.0, 17.079], [1.935, 2.609, 23.45], [9.631, 9.612, 23.392], [4.332, 0.856, 21.443], [2.416, 8.378, 14.653], [3.584, 7.393, 15.961], [6.388, -0.242, 12.821], [8.337, 0.858, 23.02], [10.997, 9.612, 21.917], [4.38, 2.604, 23.399], [6.331, 9.527, 17.004], [9.422, 0.942, 19.355], [6.86, 4.36, 21.629], [7.19, 2.612, 23.445], [1.938, 6.106, 23.445], [5.625, 6.113, 19.772], [9.63, 2.61, 23.385], [6.261, 1.28, 14.043], [4.331, 4.355, 21.443], [6.752, 2.413, 17.612], [1.613, 0.86, 21.634], [7.191, 6.111, 23.443], [5.629, 9.505, 19.668], [4.607, 5.744, 15.66], [5.438, 0.833, 17.616], [4.376, 1.257, 14.611], [2.021, 0.327, 13.606], [1.45, 9.732, 18.07], [4.15, 3.634, 14.95], [10.086, 9.197, 16.594], [3.257, -0.242, 14.874], [1.243, 2.246, 14.262], [2.339, 2.883, 16.021], [6.546, 2.857, 10.359], [0.454, 9.34, 14.076], [2.732, 4.086, 18.489], [8.262, 3.713, 14.79], [10.376, 4.232, 14.927], [4.765, 9.146, 15.652], [1.79, 3.936, 11.55], [9.102, 0.614, 16.299], [5.699, 4.184, 17.716], [10.538, 1.088, 17.619], [5.531, 2.993, 12.875]]}, "run_times": ["melt and quench of 2 cells with the learned potential PET-MAD, 64 runs (165 atoms): 2,186 to 5,502 s each on 4 vCPUs (AMD EPYC, Intel Xeon).", "r²SCAN relaxation, 128 runs (165 atoms): 105 to 862 s each on 16 vCPUs (AMD EPYC, Intel Xeon).", "HSE06 single point, 4 runs (165 atoms): 472 to 562 s each on 16 vCPUs (AMD EPYC)."]}